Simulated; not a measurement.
{"formula": "MoO3", "space_group": "P2_1/c", "property": "effective masses", "method": {"name": "r²SCAN without spin–orbit coupling or phonons, as the bare bands' conductivity masses, averaged over each edge's carriers at 300 K", "program": "The DFT code and BoltzTraP2 26.3.1", "known_error": "In our tests against HSE06 with spin–orbit coupling, r²SCAN's mean masses were 8% off for the electrons of 12 semiconductors and 13% off for the holes of nine, which were mostly too light."}, "notes": ["A carrier's mass is the harmonic mean over directions.", "The distance to the next band is the least at one k-point, among the states within 0.1 eV of the edge.", "Values are capped at 50 mₑ. A heavier mass is only rough, and the interpolation's noise can make it far too light.", "The remaining notes are on the crystal's structure and ground state.", "The gap in r²SCAN is typically 20 to 30% too narrow, by our tests."], "structure": {"cell": {"a": 7.19, "b": 7.621, "c": 10.529, "beta": 131.95}, "sites": [["Mo", "4e", 0.0381, 0.0437, 0.2871], ["Mo", "4e", 0.4582, 0.5352, 0.7084], ["O", "4e", 0.0226, 0.239, 0.7297], ["O", "4e", 0.2074, 0.0135, 0.9976], ["O", "4e", 0.2139, 0.0536, 0.5039], ["O", "4e", 0.2838, 0.5354, 0.2831], ["O", "4e", 0.2859, 0.5361, 0.7879], ["O", "4e", 0.4901, 0.7389, 0.2074]], "relaxed_in": "r²SCAN", "starting_structure": "a calculated one from the Materials Project"}, "values": {"electron_mass_mₑ": 0.67, "electron_masses_by_direction_mₑ": {"along a": 0.37, "along b": 0.61, "normal to the ab plane": 11}, "electron_density_of_states_mass_mₑ": 1.3, "effective_density_of_conduction_states_at_300_K_per_cm3": 3.9e+19, "conduction_bottom_at": "Γ", "distance_to_the_next_conduction_band_eV": 0.0, "hole_mass_mₑ": 2.7, "hole_masses_by_direction_mₑ": {"along b": 1.2, "along a": 3.5, "normal to the ab plane": "over 50"}, "hole_density_of_states_mass_mₑ": 7.3, "effective_density_of_valence_states_at_300_K_per_cm3": 4.9e+20, "valence_top_at": "Γ", "distance_to_the_next_valence_band_eV": 0.0}, "ground_state": {"method": "r²SCAN", "program": "dft", "energy_above_hull_meV_per_atom": 0, "magnetic_order": "none"}, "notes_on_the_results": {"notes": ["Holes, whose edge lies at Γ: 1.21 mₑ along b, 3.52 along a and 190 normal to the ab plane, with a harmonic mean of 2.69. Their density-of-states mass, with all bands and valleys, is 7.28 mₑ. At the edge's own wavevector, the next band lies 0.01 eV lower. Among the states within 0.1 eV of the edge, that vertical distance falls to zero."]}, "run_times": {"this_property": ["r²SCAN single point with band energies, 6 runs (32 atoms, 24 k-points): from 15 s (bands at 46 k-points) to 76 s (bands at 320 k-points) on 16 vCPUs (AMD EPYC), summing to 4.0 min.", "r²SCAN single point with band energies (32 atoms, 24 k-points, bands at 1 k-point): 11 s on 4 vCPUs (AMD EPYC).", "BoltzTraP2, band interpolation and Boltzmann transport (32 atoms, 12 bands, 811 irreducible k-points): 26 s on 4 vCPUs (AMD EPYC).", "Together these used 67 vCPU-minutes."]}}